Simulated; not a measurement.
{"formula": "C14H13O5P", "space_group": "P-1", "property": "Bader charges", "method": {"name": "r²SCAN+rVV10, with Bader's analysis of the density", "program": "our DFT code", "known_error": "In our tests on over 100 crystals, our DFT code's and VASP's mean charges of an element differed by 0.01 e in the median, and by about 0.3 e at most, in perchlorates, where our DFT code's match a calculation with all the electrons."}, "notes": ["Sites are numbered by element in the order of the structure's list, and are given only where an element's atoms differ by 0.05 e or more.", "A Bader charge is not an oxidation state: in a salt it's usually smaller, and in an alloy it also counts how the atoms share the space.", "Our own script averages the atoms' charges, and gives any maximum of the density on a bond between two like atoms of a non-metal or metalloid to those atoms.", "The remaining notes are on the crystal's structure and ground state.", "In a crystal of molecules, the gap in r²SCAN+rVV10 was typically 35 to 45% narrower than by G₀W₀ in our tests."], "values": {"mean_charges_e": {"C": 0.05, "H": 0.2, "P": 3.63, "O": -1.39}, "charges_of_unlike_sites_e": {"C1": -0.02, "C2": -0.03, "C3": -0.04, "C4": 0.01, "C5": -0.01, "C6": -0.02, "C7": -0.04, "C8": -0.01, "C9": 1.64, "C10": -0.03, "C11": -0.7, "C12": -0.01, "C13": -0.03, "C14": -0.05, "H1": 0.05, "H2": 0.09, "H3": 0.06, "H4": 0.67, "H5": 0.68, "H6": 0.06, "H7": 0.04, "H8": 0.06, "H9": 0.07, "H10": 0.66, "H11": 0.06, "H12": 0.09, "H13": 0.06, "O1": -1.52, "O2": -1.47, "O3": -1.47, "O4": -1.23, "O5": -1.25}, "mean_basin_volumes_Å3": {"C": 10.4, "H": 5.4, "P": 3.5, "O": 17.6}}, "structure": {"cell": {"a": 6.232, "b": 6.816, "c": 15.299, "alpha": 79.59, "beta": 84.3, "gamma": 80.43}, "sites": [["C", "2i", -0.0028, 0.1016, 0.103], ["C", "2i", 0.0873, 0.3914, 0.769], ["C", "2i", -0.0034, 0.4259, 0.2808], ["C", "2i", 0.0201, 0.7764, 0.2215], ["C", "2i", 0.0895, 0.0275, 0.824], ["C", "2i", 0.1327, 0.7197, 0.9332], ["C", "2i", 0.1883, 0.4073, 0.3234], ["C", "2i", 0.2142, 0.7559, 0.2627], ["C", "2i", 0.2179, 0.052, 0.0592], ["C", "2i", 0.303, 0.9689, 0.7904], ["C", "2i", 0.2719, 0.2128, 0.3815], ["C", "2i", 0.3438, 0.6655, 0.8989], ["C", "2i", 0.2969, 0.5744, 0.3136], ["C", "2i", 0.4295, 0.7916, 0.8271], ["H", "2i", 0.0885, 0.7032, 0.7132], ["H", "2i", 0.0678, 0.6264, 0.9912], ["H", "2i", 0.2371, 0.3786, 0.8015], ["H", "2i", 0.1938, 0.8936, 0.5333], ["H", "2i", 0.2042, 0.5124, 0.5221], ["H", "2i", 0.2151, 0.084, 0.3621], ["H", "2i", 0.3003, 0.8841, 0.2548], ["H", "2i", 0.3671, 0.0661, 0.7331], ["H", "2i", 0.4414, 0.5268, 0.928], ["H", "2i", 0.4261, 0.1539, 0.9686], ["H", "2i", 0.4458, 0.5629, 0.3467], ["H", "2i", 0.4496, 0.1823, 0.3799], ["H", "2i", 0.4048, 0.2489, 0.1998], ["P", "2i", 0.1682, 0.2175, 0.4951], ["O", "2i", 0.0781, 0.7338, 0.5016], ["O", "2i", 0.2509, 0.0093, 0.552], ["O", "2i", 0.2778, 0.3675, 0.5345], ["O", "2i", 0.2746, 0.1969, 0.996], ["O", "2i", 0.3385, 0.8906, 0.0791]], "relaxed_in": "r²SCAN+rVV10", "starting_structure": "a measured one from the Crystallography Open Database"}, "ground_state": {"method": "r²SCAN+rVV10", "program": "our DFT code", "energy_above_hull_meV_per_atom": 148, "magnetic_order": "none"}, "notes_on_the_results": {"notes": ["The basins leave out 2% of the cell, where the density is under 0.001 electrons per bohr³.", "The remaining notes are on the crystal's structure and ground state.", "Its volume ends 7% smaller than in the measured structure from which it began. The calculation leaves out thermal and zero-point expansion."]}, "run_times": {"this_property": ["Our DFT code, r²SCAN+rVV10 single point with Bader charges (66 atoms, 72 k-points): 48 s on 16 vCPUs (AMD EPYC)."]}}